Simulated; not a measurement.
{"formula": "SnO2", "space_group": "P4_2/mnm", "property": "point defect", "of": {"defect": "Nb on Sn's site"}, "method": {"name": "r²SCAN supercell at one k-point, searched from several starting structures in PBEsol, relaxed in VASP, given its energies by single points in our DFT code, corrected for its size, and set against HSE06's band edges", "program": "VASP 6.6.1 for the supercells' structures, with our DFT code for their energies, our DFT code for the band edges and the permittivity, and pydefect 0.10.1 for the correction", "known_error": "Twenty donors' levels were 0.15 eV from measured ones on average, but the seven deeper than 0.1 eV were 0.4 off and the worst 1.4; formation energies were 0.5 eV off for Schottky and Frenkel pairs, nearly all in halides, and a like calculation of neutral oxygen vacancies was 0.8 eV off. All those tests but the oxygen vacancies' had VASP's energies for the supercells, and not our DFT code's. The cells weren't relaxed again in our DFT code, which would usually change the energies only slightly."}, "notes": ["Charges from +1 to −1 were calculated, in a supercell of 72 atoms whose images lie 9.5 Å apart. There, at one mean-value k-point, away from Γ, VASP relaxed eight defect structures with PBEsol, and then, with r²SCAN, the best at each charge that the defect held. A relaxation stops, often at its first step in the second functional, once it is predicted to gain under 4 meV more in the first or 8 meV in the second, and that gain is counted. One that runs out of steps may have up to 50 meV left. The size correction (after Kumagai and Oba) uses a static permittivity of 9.6 to 11.9 by axis.", "The remaining notes are on the crystal's structure and ground state.", "The gap of an oxide of Zn, Cd, In or tetravalent Sn in r²SCAN is often half the real one."], "caution": "Some of these results are doubtful; see the notes after them.", "structure": {"cell": {"a": 4.76, "c": 3.201}, "sites": [["Sn", "2a", 0, 0, 0], ["O", "4f", 0.3059, 0.3059, 0]], "relaxed_in": "r²SCAN", "starting_structure": "a calculated one from the Materials Project"}, "values": {"host_band_gap_eV": 2.84, "stable_charges": [1, 0], "further_charges_may_be_stable": true, "transition_levels": [{"charges": "+1/0", "above_valence_band_eV": 2.81, "below_conduction_band_eV": 0.04, "kind": "electron localised at the defect"}], "formation_energy_with_fermi_level_at_valence_band_top_eV": {"+1": -2.63, "0": 0.17}, "formation_energy_with_fermi_level_in_mid_gap_eV": -1.21, "growth_for_these_energies": {"favours_the_defect": "most", "chemical_potentials_from_elements_at_0_K_eV": {"Nb": -3.74, "Sn": -0.51}, "in_equilibrium_with": ["solid SnNb₂O₆ from the Materials Project"]}, "unpaired_electrons": {"+1": 0, "0": 1}}, "ground_state": {"method": "r²SCAN", "program": "our DFT code", "energy_above_hull_meV_per_atom": 0, "magnetic_order": "none"}, "notes_on_the_results": {"notes": ["Aligned by the mean electrostatic potential, HSE06's valence-band top lies 0.90 eV below r²SCAN's, and its conduction-band bottom 0.15 eV above r²SCAN's, whose gap is 1.80 eV with the supercell's settings. These values leave out spin–orbit coupling, which hardly changes the ground state's gap. Unless it is said below, a deep level stays put while those edges move, so its depth changes by that edge's shift.", "The formation energies and levels are from single points in our DFT code with r²SCAN, at the same k-point, on the structures that VASP relaxed: the perfect cell's and the defect's at charges of +1 and 0, and also as the trapped electron distorts it. The elements' energies are our DFT code's too, as the chemical potentials are. The structures, the spins and the orbitals that decide which states count are VASP's. So are r²SCAN's own gap and band edges above.", "At the level (+1/0) the electron is localised on a single Nb (one with 6 O neighbours). Its energy is taken from the orbital that it fills, in the distorted cell with that orbital empty, since r²SCAN would spread it out, and moves with the conduction-band bottom from r²SCAN to HSE06. It isn't known whether the defect can turn negative, since no starting structure put a second electron into the first one's distortion.", "At a charge of +1, it has 6 O at 2.02 Å, where Sn had 6 O at 2.06 Å. At a charge of 0 the defect has the localised electron. 81% of its orbital is on one Nb. The Nb's 6 bonds to O, of 2.02 Å, lengthen by between 0.01 and 0.06 Å.", "Where Nb has a partly filled d or f shell, its levels are less sure, since r²SCAN misplaces such a shell. At a charge of −1 the extra electrons spread widely from each of the search's usual starting structures that settled in PBEsol, whose conduction band lies too low. So four distorted starting structures were relaxed again at a k-point where that band lies 1.65 eV higher. None gave a settled structure with those electrons localised in the gap. A DX centre isn't ruled out.", "These further numbers aren't settled. The distortion that traps the electron costs 0.69 eV, so that its light would peak at 2.11 eV.", "O₂ is taken as no richer than at 1000 K and 1 bar, and all else is at 0 K. With the Fermi level less than 2.63 eV above the valence-band top its energy is below zero, so it would form until it had pushed the Fermi level back.", "Only the nearest neighbours are listed, so longer bonds may be left out. HSE06 often makes so wide a gap too narrow, by a few tenths of an eV or, in the widest, by over 2 eV, so levels may lie further from one edge or both than is given, and one just inside the true gap may be missed. The edges' error also passes into the formation energies of charged states, and of those with a shallow or localised carrier.", "The remaining notes are on the crystal's structure and ground state.", "The crystal's relaxation began in space group Pnnm with 6 atoms in the primitive cell, and ended within 0.03 Å of the higher symmetry of space group P4_2/mnm."]}, "run_times": {"this_property": ["Our DFT code, r²SCAN single point, 5 runs: from 5 s (6 atoms, 175 k-points) to 77 s (72 atoms, 1 k-point, spin-polarised) on 4 vCPUs, summing to 2.8 min.", "Our DFT code, HSE06 single point (6 atoms, 175 k-points): 10 s on 16 vCPUs (AMD EPYC).", "Our DFT code, r²SCAN single point with band energies, 2 runs (6 atoms, 250 k-points): 5 s (bands at 4 k-points) and 10 s (bands at 22 k-points) on 4 vCPUs.", "Our DFT code, r²SCAN DFPT Γ-point phonons, permittivity and Born charges with their ground state (6 atoms, 192 k-points, further k-points of its own for the field's response): 42 s on 4 vCPUs (AMD EPYC).", "pydefect, finite-size charge corrections, 13 runs: 2 to 4 s each on 4 vCPUs, summing to 34 s.", "Its runs, timed or not, include those on the perfect crystal, and any on an element, but not those behind its hull of competing phases."]}}